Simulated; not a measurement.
{"formula": "Ag2Zn", "space_group": "I4/mmm", "property": "surface energy and work function", "of": {"face": "(1 0 1)", "termination": "Ag, with Zn at 0.96 Å beneath it as cut"}, "method": {"name": "r²SCAN on a slab", "program": "dft", "known_error": "In our r²SCAN tests, work functions were 0.2 eV too low on average and up to 0.7 (37 faces of 16 crystals), and five elements' mean surface energies within 21% of measurement; compounds' are untested."}, "notes": ["The surface stress is rough: in our test on one face of a metal, it went from 0.8 to 1.9 N/m with the mesh and the thickness.", "The cut breaks 23.4 Ag–Ag (2.92 Å), 23.4 Ag–Zn (2.74 Å) and 5.8 Zn–Zn (2.92 Å) bonds per nm², for the two new faces together.", "The slab is bare and stoichiometric. A learned potential (PET-OMat) chose its cut and starting positions, from which r²SCAN relaxed it. A reconstruction may have been missed, and no other thickness was tried."], "values": {"surface_energy_J_per_m2": 1.07, "work_function_eV": 4.19, "tensile_surface_stress_averaged_over_directions_N_per_m": 1.3, "outer_atoms_move_out_from_slab_middle_A": {"Ag": -0.13}}, "structure": {"cell": {"a": 2.921, "c": 11.345}, "sites": [["Ag", "4e", 0, 0, 0.3412], ["Zn", "2a", 0, 0, 0]], "relaxed_in": "r²SCAN", "starting_structure": "a calculated one, made by putting other elements into a structure from the Materials Project or the Crystallography Open Database and relaxing it with the learned potential PET-OMat", "slab": {"atoms": 18, "thickness_A": 17.0, "surface_cell": {"a": 2.92, "b": 6.04, "gamma": 104.0}}}, "ground_state": {"method": "r²SCAN", "program": "dft", "energy_above_hull_meV_per_atom": 13, "magnetic_order": "none"}, "notes_on_the_results": {"notes": ["The remaining notes are on the crystal's structure and ground state.", "The crystal lies 13 meV per atom above another structure of this formula, one from Alexandria in space group P-62m."]}, "run_times": {"this_property": ["The learned potential PET-OMat, first guess at the structure, which DFT may not use (3 atoms): 8 s on 4 vCPUs (AMD EPYC).", "The learned potential PET-OMat, screening and relaxations of candidate slabs, 3 runs (at most 112 atoms): from 18 s (1 face) to 1.9 min (13 faces) on 16 vCPUs, summing to 2.6 min.", "r²SCAN relaxation in a fixed cell, 3 runs (cell with vacuum): from 10 s (9 atoms, 169 k-points, 3 steps) to 41 s (21 atoms, 65 k-points, 4 steps) on 16 vCPUs, summing to 83 s.", "r²SCAN single point, 2 runs (cell with vacuum): 25 s (18 atoms, 171 k-points) and 69 s (21 atoms, 152 k-points) on 16 vCPUs.", "r²SCAN single point, 4 runs: from 17 s (9 atoms, 361 k-points, cell with vacuum) to 41 s (3 atoms, 4,408 k-points) on 4 vCPUs (Intel Xeon), summing to 2.0 min.", "Together these used 97 vCPU-minutes.", "These runs were for 3 cuts of its faces together."]}}